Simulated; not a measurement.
{"what": "Modifying a surface, as before an etch: added F, on bare ZrN(100)", "coverage": "8 F atoms in the cell, which is 9.5 per nm², or 1 for each (1×1) cell of the unreconstructed face", "series": "The coverage changes, through 1, 2, 4, 6, 8, 12, 16 and 24 in the cell.", "method": "Plane-wave PAW DFT in our DFT code, with a smooth cutoff centred on 570 eV, a shifted 4×4 mesh, a dipole correction, and Gaussian smearing of 0.2 eV, extrapolated to zero. Slabs and gases were relaxed in r²SCAN+rVV10. RPBE and rev-vdW-DF2 are single points on the r²SCAN+rVV10 structures and lattice, and of those only rev-vdW-DF2 has dispersion. The cell keeps the untreated lattice, so a modified layer can be strained. Energies have no zero-point, thermal or spin–orbit terms, and none is a barrier. Each slab's energy had a search for lower electronic states, spin-polarised ones included. Each gas is the lowest of a few shapes, in each functional's own lowest spin, which needn't be the measured ground state.", "starting_surface": "Zr₃₂N₃₂, over 83.8 Å². The slab was cut from the bulk crystal, with 4 atomic layers. The lowest 2 are held at the bulk's places.", "search": "Basin hopping with short anneals, on the learned potentials PET-MAD-XS and PET-MAD-S (1.6), which have no spin, tried 11,771 structures, with the added atoms on the surface, in its bonds and beneath it. From the lowest, 200 more were tried on another learned potential. The lowest structures on like materials and with other added elements were also tried here, first on a learned potential. The surface's own atoms could move, but none was added or lost. A structure didn't count if a molecule had come off, if two like added atoms had bonded, if one lay among the held atoms, or if it stood over 6 Å above the starting top. DFT calculated 20 of them and relaxed 2, with PET-MAD-S choosing the optimiser's steps. DFT ranked them without spin, apart from the few that had a search for lower states, and then tried 18 of the others again with spin. The lowest in this cell needn't be the real surface's form, nor one that it can reach.", "known_errors": "This surface's values haven't been checked against measurements. On elemental metals, r²SCAN+rVV10 overbound 14 measured adatoms by a mean 12% of their bonds (0.41 eV), and RPBE erred by 5%. Against nine measured enthalpies of reactions among main-group gases, the bare electronic energies were off by a mean 2% (0.16 eV) in r²SCAN+rVV10, 8% in RPBE, 5% in rev-vdW-DF2 and 2% in HSE06. Against four of tungsten's fluorides, which also lack spin–orbit coupling, r²SCAN+rVV10 overbound by a mean 7% (0.9 eV). Removal energies haven't been checked against measurements, and aren't etch rates. They can jump by several eV between coverages, with how well the hole heals. Of about 1,600 whose remaining atoms another calculation also reached, a fifth were over 10% lower with the rest in its lowest known form. RPBE's removal energies can be far below the others'. In one test each on Si, TiN and HfO₂, relaxing the slabs in RPBE at its own volume raised them by 1, 5 and 19% (up to 0.65 eV), which closed under a fifth of that difference. A second search, twice as hard and from another seed, ended over 0.05 eV a cell above or below the first in 3 of 78 plain overlayers, and in 33 of 76 rebuilt layers. Those 33 differed by a median 3% of the mean reaction energy (0.04 eV), and four by over 10%. On the same structures and one k-point, VASP differed from our DFT code by a mean 0.7% in both 173 reaction energies (0.01 eV) and 100 removal energies (0.03 eV). Lower structures can still have been missed. A rebuilt layer's shift of levels depends on the structure that its search ended in, which all the methods share. In 76 such layers a second search moved it by a mean 22% (0.24 eV) in r²SCAN+rVV10, and by up to 2 eV, with a change of sign. It moved 78 plain overlayers' shifts by a mean 4%, and seven of those by 0.05 to 0.5 eV.", "doubts": ["Some of these results are doubtful; see the notes after them."], "lowest_structure_in_r²SCAN+rVV10": "Back bonds broken in the cell: 5. Added atoms that lie beneath a neighbour: 0. Atoms other than H, N, O, S and halogens that lie over 1.2 Å from the starting places that they best match: 1 Zr (up to 5.7 Å; 1 lifted by over 1.5 Å, and at most 2.6). New bonds among the surface's own atoms: 1 Zr–N.", "reaction_energies_eV (negative is downhill)": [{"reaction": "1/2 F₂(g) → F(surface)", "mean_from_the_starting_surface": {"r²SCAN+rVV10": -4.95, "RPBE": -4.39, "rev-vdW-DF2": -4.6}, "methods_on_its_sign": "they agree", "mean_from_6_to_8_in_the_cell": {"r²SCAN+rVV10": -4.82, "RPBE": -4.25, "rev-vdW-DF2": -4.43}}, {"reaction": "F(g) → F(surface)", "mean_from_the_starting_surface": {"r²SCAN+rVV10": -5.81, "RPBE": -5.37, "rev-vdW-DF2": -5.77}, "methods_on_its_sign": "they agree"}, {"reaction": "HF(g) → F(surface) + 1/2 H₂(g)", "mean_from_the_starting_surface": {"r²SCAN+rVV10": -2.14, "RPBE": -1.69, "rev-vdW-DF2": -1.89}, "methods_on_its_sign": "they agree"}], "taking_off_an_atom": {"about": "The energy to take one atom of the surface into the gas, alone or with ligands from within 5 Å. PET-MAD-S ranked up to 12 unlike atoms that have enough within that reach, mostly with only their own and the nearest others, and DFT relaxed what the easiest of those left behind. That had no further search, so each value is an upper bound on its reaction's energy in this cell. A lone atom was taken from a modified site. Bonds and moves are net changes, since a like atom can drop into the hole. Only these products were tried.", "from_this_surface": [{"leaves_as": "ZrF(g)", "its_unpaired_electrons_in_r²SCAN+rVV10": 3, "energy_eV": {"r²SCAN+rVV10": 7.95, "RPBE": 6.81, "rev-vdW-DF2": 8.19}, "methods_on_the_sign": "they agree", "bonds_cut": {"Zr–N": 5}, "its_ligands": "It had 1 of its 1 ligand already.", "atoms_tried": 6, "largest_move_of_the_rest_Å": 0.21, "doubts": ["Some of these results are doubtful; see the notes after them."], "notes_on_the_results": {"doubts": ["In r²SCAN+rVV10 the program warned of: density in vacuum.", "In RPBE the program warned of: density in vacuum."]}}, {"leaves_as": "ZrF₄(g)", "its_unpaired_electrons_in_r²SCAN+rVV10": 0, "energy_eV": {"r²SCAN+rVV10": 4.21, "RPBE": 2.14, "rev-vdW-DF2": 3.59}, "methods_on_the_sign": "they agree", "bonds_cut": {"Zr–N": 1, "Zr–F": 4}, "its_ligands": "It had 4 of its 4 ligands already.", "atoms_tried": 6, "largest_move_of_the_rest_Å": 0.24}, {"leaves_as": "NF₃(g)", "its_unpaired_electrons_in_r²SCAN+rVV10": 0, "energy_eV": {"r²SCAN+rVV10": 16.54, "RPBE": 14.4, "rev-vdW-DF2": 15.32}, "methods_on_the_sign": "they agree", "bonds_cut": {"Zr–N": 4, "Zr–F": 3}, "its_ligands": "It had none of its 3 ligands, and took 3 from other atoms.", "atoms_tried": 6, "largest_move_of_the_rest_Å": 0.36, "doubts": ["Some of these results are doubtful; see the notes after them."], "notes_on_the_results": {"doubts": ["In r²SCAN+rVV10 the program warned of: density in vacuum.", "In RPBE the program warned of: density in vacuum."]}}], "from_the_starting_surface": [{"leaves_as": "Zr(g)", "its_unpaired_electrons_in_r²SCAN+rVV10": 4, "energy_eV": {"r²SCAN+rVV10": 8.88, "RPBE": 8.31, "rev-vdW-DF2": 9.48}, "methods_on_the_sign": "they agree", "bonds_cut": {"Zr–N": 5}, "atoms_tried": 1, "largest_move_of_the_rest_Å": 0.18}]}, "the_modified_layer": {"about": "All in r²SCAN+rVV10, as means over each group. For the surface's own atoms, two numbers are the values before and after the modification. Bonds are judged by distance. A back bond joins two of the starting surface's atoms, other than H and terminal groups, and counts as broken once it's 25% longer or another atom has gone into it. ICOHP (more negative for a stronger covalent bond, and not a bond energy) and the bond order ICOBI come from our DFT code's own, still provisional projection, and compare only between bonds of the same elements. Bader's charges are left out where their basins are in doubt. Löwdin's depend on the projection, and show only trends.", "added_atoms": [{"atoms": "4 F, bonded to 2 Zr", "height_over_those_Å": 0.88, "Bader_charge_e": -0.75, "Löwdin_charge_e": -0.44, "F–Zr": {"length_Å": 2.107, "range_Å": [2.03, 2.18], "ICOHP_eV": -3.89, "ICOBI": 0.42}}, {"atoms": "4 F, bonded to 1 Zr", "height_over_those_Å": 1.9, "Bader_charge_e": -0.68, "Löwdin_charge_e": -0.41, "F–Zr": {"length_Å": 1.902, "ICOHP_eV": -6.98, "ICOBI": 0.89}}], "lowest_and_highest_added_atom_over_the_starting_top_Å": [2.04, 4.34], "mean_distance_to_the_nearest_like_added_atom_Å": {"F": 3.05}, "the_surface's_atoms": [{"atoms": "7 Zr, bonded to 1 F of the added atoms", "rise_Å": 0.19, "Bader_charge_e": [1.99, 2.36], "change_of_Löwdin_charge_e": 0.33, "back_bonds_an_atom": {"before": 5.0, "kept": 5.0}, "kept_back_bonds": {"to": "N", "length_Å": [2.268, 2.289], "ICOHP_eV": [-3.69, -3.62], "ICOBI": [0.581, 0.554]}}, {"atoms": "1 lifted Zr, bonded to 5 F of the added atoms", "rise_Å": 2.61, "Bader_charge_e": [1.99, 2.8], "change_of_Löwdin_charge_e": 0.91, "back_bonds_an_atom": {"before": 5.0, "kept": 0.0, "broken": 5.0, "new": {"N": 1.0}}}], "broken_back_bonds_in_the_cell": 5}, "levels_eV": {"work_function_before_and_after": {"r²SCAN+rVV10": [2.29, 5.36], "RPBE": [2.13, 5.21], "rev-vdW-DF2": [2.72, 5.57]}, "its_change": {"r²SCAN+rVV10": 3.07, "RPBE": 3.08, "rev-vdW-DF2": 2.85}}, "other_structures": {"others_that_r²SCAN+rVV10_relaxed_to_within_0.01_to_0.2_eV_a_cell": 0, "some_with_other_sites_or_bonds (which needn't be the next lowest)": [{"r²SCAN+rVV10_energy_above_this_one_eV_a_cell": 0.41, "added_atoms": "8 F bonded to 1 Zr. Broken bonds of the surface's own: 0."}]}, "structure": {"about": "Relaxed in r²SCAN+rVV10, in Cartesian Å, and without its 32 deepest atoms.", "cell": [[9.154, 0.0, 0.0], [0.0, 9.154, 0.0], [0.0, 0.0, 26.0]], "added": ["F 2.29 4.57 13.26", "F 6.87 2.39 11.03", "F 2.29 2.58 11.01", "F 2.29 6.58 11.01", "F 0.28 4.61 11.00", "F 4.30 4.61 11.00", "F 4.58 9.04 10.96", "F 9.15 9.04 10.96"], "others": ["Zr 2.29 4.58 11.38", "Zr 6.87 2.29 9.12", "Zr 9.02 9.05 9.06", "Zr 4.71 9.05 9.06", "N 2.29 4.58 8.94", "Zr 9.01 4.69 8.87", "Zr 4.72 4.69 8.87", "Zr 2.29 2.20 8.87", "Zr 2.29 6.93 8.86", "N 2.29 9.15 8.80", "N 4.58 2.27 8.79", "N 9.15 2.27 8.79", "N 6.87 4.45 8.75", "N 6.87 0.15 8.74", "N 0.13 6.85 8.72", "N 4.45 6.85 8.72", "N 0.00 4.58 6.69", "N 4.58 4.58 6.69", "N 2.29 2.28 6.69", "N 4.58 0.00 6.66", "N 9.15 0.00 6.66", "N 2.29 6.87 6.63", "N 6.87 2.29 6.61", "Zr 6.87 9.13 6.60", "Zr 2.29 4.58 6.59", "Zr 4.61 2.27 6.58", "Zr 9.12 2.27 6.58", "Zr 9.09 6.89 6.57", "Zr 4.64 6.89 6.57", "Zr 6.87 4.61 6.57", "Zr 2.29 9.15 6.56", "N 6.87 6.87 6.50"]}, "notes_on_the_results": {"doubts": ["In r²SCAN+rVV10 the program warned of: density in vacuum.", "In RPBE the program warned of: density in vacuum."]}, "run_times": ["r²SCAN+rVV10 relaxation of the starting surface in our DFT code, with other functionals' single points (64 atoms): 1,320 s on 16 vCPUs (AMD EPYC).", "r²SCAN+rVV10 relaxations of a gas in our DFT code, with other functionals' single points, 8 runs (1 to 5 atoms): 29 to 2,226 s each on 8 vCPUs (AMD EPYC, Intel Xeon).", "relaxations with the treatment undone, on the learned potential PET-MAD-S (1.6): 21 s on 32 vCPUs (AMD EPYC 9755).", "r²SCAN+rVV10 relaxations of the surfaces that products leave behind, in our DFT code, with other functionals' single points, 2 runs (63 to 68 atoms): 654 to 1,820 s each on 32 vCPUs (AMD EPYC, Intel Xeon).", "basin hopping on the learned potentials PET-MAD-XS and PET-MAD-S (1.6), 2 runs (72 atoms): 733 to 873 s each on 16 vCPUs (Intel Xeon).", "random changes to structures, with no calculation: 5 s on 4 vCPUs (Intel Xeon).", "relaxations with a learned potential, and not DFT, 5 runs (72 atoms): 1 to 28 s each on one shared H100.", "r²SCAN+rVV10 relaxations of a coverage's candidates in our DFT code, with other functionals' single points, 2 runs (72 atoms): 1,482 to 4,115 s each on 32 vCPUs (AMD EPYC, Intel Xeon 6975P-C).", "a look for atoms to remove, on the learned potential PET-MAD-S (1.6): 27 s on 32 vCPUs (AMD EPYC 9755)."]}